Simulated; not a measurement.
{"series": "Al(C2H5)I2* → Al(C2H5)I* + I*, on the clean faces of conductors", "what_changes": "the face", "about": "These values are gathered from the members' own records, and the series may have further members that aren't given here. A pair of members is compared in the methods that have both. The methods disagree on it if two put it in opposite orders, each by more than any stated margin, and it's otherwise too close to tell if one is within that margin. Signs are counted likewise. A percentage is null where the mean size is within the margin. Agreement between methods doesn't show that they're right.", "quantities": [{"quantity": "the reaction's energy, in eV", "methods_and_checks": ["Plane-wave PAW DFT. rev-vdW-DF2 made the structures and vibrations, from starts that learned potentials proposed, and r²SCAN+rVV10, optB88-vdW and RPBE are single points on those structures. optB88-vdW is close kin to rev-vdW-DF2, so their agreement shows little, and RPBE has no dispersion, so it binds large fragments too weakly. A star marks what is adsorbed. Each fragment is alone in its cell on a clean face, where a film that grows is crowded and rough. Energies are electronic, with no zero-point energy unless they say so. Against 9 binding energies of H, O and small molecules on Ru, Rh and Ir, derived from measurements, the mean absolute error was 0.33 eV (29% of the mean size) in rev-vdW-DF2, 0.49 (43%) in r²SCAN+rVV10, 0.33 (29%) in optB88-vdW and 0.29 (25%) in RPBE. In rev-vdW-DF2, all of them were too strong. RPBE's error is mostly that of NH₃ and two alkanes, which it binds too weakly or not at all. In rev-vdW-DF2, 7 differences between them of over 0.2 eV (0.61 on average) were 25% off, and 100% had the right sign. So rev-vdW-DF2 missed our pass mark (0.2 eV and 25%, with differences under 50% off and 85% right in sign). Trends between faces are barely tested. No measured case had a halogen, a precursor or a large ligand, or was on Mo or a compound. In all 26 whole reactions that were checked against tabulated enthalpies (of metal halides, carbonyls and RuO₄), all four methods put the way from the gaseous precursor to the film too far uphill, by a mean 1.6 to 1.9 eV a molecule (47% to 57% of the mean size). Their spread doesn't show this error, and how it's shared among the steps is unknown."], "members": [{"member": "Al₃Sc(111)", "rev-vdW-DF2": -0.07, "r²SCAN+rVV10": -0.1, "optB88-vdW": -0.05, "RPBE": -0.2}, {"member": "Al₃Ta(110)", "rev-vdW-DF2": 0.27, "r²SCAN+rVV10": 0.3, "optB88-vdW": 0.27, "RPBE": 0.11}, {"member": "Al₃Ti(110)", "rev-vdW-DF2": 0.03, "r²SCAN+rVV10": 0.01, "optB88-vdW": 0.04, "RPBE": -0.12}, {"member": "D0₂₃-ZrAl₃(110)", "rev-vdW-DF2": -0.24, "r²SCAN+rVV10": -0.26, "optB88-vdW": -0.22, "RPBE": -0.38}, {"member": "γ-TiAl(110)", "rev-vdW-DF2": -0.01, "r²SCAN+rVV10": 0.0, "optB88-vdW": -0.01, "RPBE": -0.07}, {"member": "η₂-CuAl(001)", "rev-vdW-DF2": 0.09, "r²SCAN+rVV10": 0.23, "optB88-vdW": 0.06, "RPBE": 0.1}, {"member": "θ-CuAl₂(001)", "rev-vdW-DF2": 0.07, "r²SCAN+rVV10": -0.1, "optB88-vdW": 0.09, "RPBE": 0.08}, {"member": "θ-CuAl₂(101)", "rev-vdW-DF2": -0.06, "r²SCAN+rVV10": -0.12, "optB88-vdW": -0.05, "RPBE": -0.11}], "agreement": {"margin": 0.05, "all methods but RPBE": {"on_each_member's_sign": {"agree": 3, "disagree": 1, "too_close_to_tell": 4}, "on_each_pair's_order": {"agree": 18, "disagree": 1, "too_close_to_tell": 9}}, "all methods": {"on_each_member's_sign": {"agree": 3, "disagree": 1, "too_close_to_tell": 4}, "on_each_pair's_order": {"agree": 15, "disagree": 2, "too_close_to_tell": 11}}, "r²SCAN+rVV10 against rev-vdW-DF2": {"on_each_member's_sign": {"agree": 5, "disagree": 1, "too_close_to_tell": 2}, "on_each_pair's_order": {"agree": 20, "disagree": 1, "too_close_to_tell": 7}, "mean_difference": -0.015, "mean_absolute_difference_as_percent_of_the_mean_size": 57.1, "mean_absolute_difference_in_changes_between_members_as_percent_of_their_mean_size": 57.1}, "optB88-vdW against rev-vdW-DF2": {"on_each_member's_sign": {"agree": 4, "disagree": 0, "too_close_to_tell": 4}, "on_each_pair's_order": {"agree": 21, "disagree": 0, "too_close_to_tell": 7}, "mean_difference": 0.00625, "mean_absolute_difference_as_percent_of_the_mean_size": 13.1, "mean_absolute_difference_in_changes_between_members_as_percent_of_their_mean_size": 10.6}, "RPBE against rev-vdW-DF2": {"on_each_member's_sign": {"agree": 6, "disagree": 0, "too_close_to_tell": 2}, "on_each_pair's_order": {"agree": 20, "disagree": 0, "too_close_to_tell": 8}, "mean_difference": -0.0838, "mean_absolute_difference_as_percent_of_the_mean_size": 84.5, "mean_absolute_difference_in_changes_between_members_as_percent_of_their_mean_size": 48.5}}}, {"quantity": "the barrier, as the rise from the reactants to the highest of them, the top and the products, in eV", "methods_and_checks": ["Plane-wave PAW DFT. rev-vdW-DF2 made the structures and vibrations, from starts that learned potentials proposed, and r²SCAN+rVV10, optB88-vdW and RPBE are single points on those structures. optB88-vdW is close kin to rev-vdW-DF2, so their agreement shows little, and RPBE has no dispersion, so it binds large fragments too weakly. A star marks what is adsorbed. Each fragment is alone in its cell on a clean face, where a film that grows is crowded and rough. Energies are electronic, with no zero-point energy unless they say so. Against 15 barriers of small molecules on Ru, Rh, Ir and NiAl, derived from measurements (three are those of functionals that match molecular beams, one of them RPBE), the mean absolute error was 0.41 eV (46% of the mean size) in rev-vdW-DF2, 0.50 (55%) in r²SCAN+rVV10, 0.35 (39%) in optB88-vdW and 0.16 (18%) in RPBE. On average rev-vdW-DF2 put the 7 from the gas 0.56 eV (77%) too low, the 5 splittings on the surface 0.29 eV (31%) too low and the 3 recombinations 0.28 eV (22%) too high. In rev-vdW-DF2, 29 differences between them of over 0.2 eV (0.87 on average) were 58% off, and 86% had the right sign. So rev-vdW-DF2 missed our pass mark (0.2 eV and 25%, with differences under 50% off and 85% right in sign). RPBE met it. Trends between faces are barely tested. No measured case had a halogen, a precursor or a large ligand, or was on Mo or a silicide. In all 26 whole reactions that were checked against tabulated enthalpies (of metal halides, carbonyls and RuO₄), all four methods put the way from the gaseous precursor to the film too far uphill, by a mean 1.6 to 1.9 eV a molecule (47% to 57% of the mean size). Their spread doesn't show this error, and how it's shared among the steps is unknown."], "members": [{"member": "Al₃Sc(111)", "rev-vdW-DF2": 0.14, "r²SCAN+rVV10": 0.16, "optB88-vdW": 0.13, "RPBE": 0.1}, {"member": "Al₃Ta(110)", "rev-vdW-DF2": 0.32, "r²SCAN+rVV10": 0.36, "optB88-vdW": 0.29, "RPBE": 0.21}, {"member": "Al₃Ti(110)", "rev-vdW-DF2": 0.04, "r²SCAN+rVV10": 0.03, "optB88-vdW": 0.05, "RPBE": 0.0}, {"member": "D0₂₃-ZrAl₃(110)", "rev-vdW-DF2": 0.07, "r²SCAN+rVV10": 0.1, "optB88-vdW": 0.09, "RPBE": 0.07}, {"member": "γ-TiAl(110)", "rev-vdW-DF2": 0.02, "r²SCAN+rVV10": 0.03, "optB88-vdW": 0.03, "RPBE": 0.04}, {"member": "η₂-CuAl(001)", "rev-vdW-DF2": 0.27, "r²SCAN+rVV10": 0.35, "optB88-vdW": 0.24, "RPBE": 0.35}, {"member": "θ-CuAl₂(001)", "rev-vdW-DF2": 0.18, "r²SCAN+rVV10": 0.22, "optB88-vdW": 0.2, "RPBE": 0.21}, {"member": "θ-CuAl₂(101)", "rev-vdW-DF2": 0.0, "r²SCAN+rVV10": 0.0, "optB88-vdW": 0.01, "RPBE": 0.0}], "agreement": {"margin": 0.05, "all methods but RPBE": {"on_each_member's_sign": {"agree": 5, "disagree": 0, "too_close_to_tell": 3}, "on_each_pair's_order": {"agree": 19, "disagree": 0, "too_close_to_tell": 9}}, "all methods": {"on_each_member's_sign": {"agree": 5, "disagree": 0, "too_close_to_tell": 3}, "on_each_pair's_order": {"agree": 18, "disagree": 0, "too_close_to_tell": 10}}, "r²SCAN+rVV10 against rev-vdW-DF2": {"on_each_member's_sign": {"agree": 5, "disagree": 0, "too_close_to_tell": 3}, "on_each_pair's_order": {"agree": 21, "disagree": 0, "too_close_to_tell": 7}, "mean_difference": 0.0262, "mean_absolute_difference_as_percent_of_the_mean_size": 22.1, "mean_absolute_difference_in_changes_between_members_as_percent_of_their_mean_size": 23.4}, "optB88-vdW against rev-vdW-DF2": {"on_each_member's_sign": {"agree": 5, "disagree": 0, "too_close_to_tell": 3}, "on_each_pair's_order": {"agree": 19, "disagree": 0, "too_close_to_tell": 9}, "mean_difference": 0.0, "mean_absolute_difference_as_percent_of_the_mean_size": 13.5, "mean_absolute_difference_in_changes_between_members_as_percent_of_their_mean_size": 16.6}, "RPBE against rev-vdW-DF2": {"on_each_member's_sign": {"agree": 5, "disagree": 0, "too_close_to_tell": 3}, "on_each_pair's_order": {"agree": 19, "disagree": 0, "too_close_to_tell": 9}, "mean_difference": -0.0075, "mean_absolute_difference_as_percent_of_the_mean_size": 30.8, "mean_absolute_difference_in_changes_between_members_as_percent_of_their_mean_size": 46.7}}}]}